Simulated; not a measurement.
{"formula": "GdSBr", "space_group": "P2_1/c", "property": "Bader charges", "method": {"name": "r²SCAN+rVV10, with Bader's analysis of the density", "program": "our DFT code", "known_error": "In our tests on over 100 crystals, our DFT code's and VASP's mean charges of an element differed by 0.01 e in the median, and by about 0.3 e at most, in perchlorates, where our DFT code's match a calculation with all the electrons."}, "notes": ["A Bader charge is not an oxidation state: in a salt it's usually smaller, and in an alloy it also counts how the atoms share the space.", "Our own script averages the atoms' charges, and gives any maximum of the density on a bond between two like atoms of a non-metal or metalloid to those atoms.", "The remaining notes are on the crystal's structure and ground state.", "The gap in r²SCAN+rVV10 is typically 20 to 30% too narrow, by our tests.", "r²SCAN+rVV10 can choose the wrong magnetic order, or give one to a crystal that really has none."], "caution": "The crystal's structure or ground state is in some doubt; see the notes after the results.", "values": {"mean_charges_e": {"Gd": 1.97, "S": -1.25, "Br": -0.72}, "mean_basin_volumes_Å3": {"Gd": 16.9, "S": 28.0, "Br": 33.8}}, "structure": {"cell": {"a": 6.783, "b": 6.93, "c": 6.786, "beta": 99.21}, "sites": [["Gd", "4e", 0.1803, 0.0372, 0.2903], ["S", "4e", 0.0577, 0.7393, 0.5077], ["Br", "4e", 0.4161, 0.117, 0.7126]], "relaxed_in": "r²SCAN+rVV10", "starting_structure": "a calculated one from the Materials Project"}, "ground_state": {"method": "r²SCAN+rVV10", "program": "our DFT code", "energy_above_hull_meV_per_atom": 0, "magnetic_order": "antiferromagnetic", "kind_of_order_is_decided_in_this_method": false}, "notes_on_the_results": {"notes": ["The remaining notes are on the crystal's structure and ground state.", "The magnetic order is undecided, since the lowest states are too close to rank with confidence."]}, "run_times": {"this_property": ["Our DFT code, r²SCAN+rVV10 single point with Bader charges (12 atoms, 126 k-points, spin-polarised): 83 s on 16 vCPUs (Intel Xeon)."]}}